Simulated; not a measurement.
{"formula": "Li2MgSnS4", "space_group": "I-4", "property": "electric field gradients and quadrupole couplings", "method": {"name": "r²SCAN", "program": "dft", "known_error": "In our tests on 74 crystals, 83 quadrupole couplings of various elements lay typically 10% from the measured ones, and within 25% four times in five, though small ones can be far off."}, "notes": ["The gradients are for atoms at rest. Vzz is the tensor's principal value of largest size. A coupling is the size of eQVzz/h, for the isotope's tabulated quadrupole moment Q (Stone, IAEA, INDC(NDS)-0833, 2021). A site's number counts its element's sites in the structure's order.", "Spin–orbit coupling is left out, which can move the gradients at and beside Sn. In our tests it moved some heavy elements' by next to nothing, and Bi's in Bi₂Se₃ by over half.", "The remaining notes are on the crystal's structure and ground state.", "The gap in r²SCAN is typically 20 to 30% too narrow, by our tests."], "values": {"sites": {"Li1": {"Vzz_1e21_V_per_m2": -0.006, "asymmetry": 0.0, "isotope": "7Li", "quadrupole_coupling_size_MHz": 0.0061, "highest_NQR_line_MHz": 0.0031}, "Li2": {"Vzz_1e21_V_per_m2": 0.066, "asymmetry": 0.0, "isotope": "7Li", "quadrupole_coupling_size_MHz": 0.064, "highest_NQR_line_MHz": 0.032}, "Mg": {"Vzz_1e21_V_per_m2": -0.079, "asymmetry": 0.0, "Vzz_axis": "along c", "isotope": "25Mg", "quadrupole_coupling_size_MHz": 0.382, "highest_NQR_line_MHz": 0.115}, "Sn": {"Vzz_1e21_V_per_m2": -0.193, "asymmetry": 0.0}, "S": {"Vzz_1e21_V_per_m2": 14.1, "asymmetry": 0.21, "isotope": "33S", "quadrupole_coupling_size_MHz": 23.6, "highest_NQR_line_MHz": 11.9}}}, "structure": {"cell": {"a": 5.679, "c": 11.053}, "sites": [["Li", "2a", 0, 0, 0], ["Li", "2c", 0, 0.5, 0.25], ["Mg", "2b", 0, 0, 0.5], ["Sn", "2d", 0, 0.5, 0.75], ["S", "8g", 0.2439, 0.2535, 0.8751]], "relaxed_in": "r²SCAN", "starting_structure": "a calculated one, made by putting other elements into a structure from the Materials Project or the Crystallography Open Database and relaxing it with the learned potential PET-OMat"}, "ground_state": {"method": "r²SCAN", "program": "dft", "energy_above_hull_meV_per_atom": 0, "magnetic_order": "none"}, "run_times": {"this_property": ["r²SCAN single point with electric field gradients (8 atoms, 245 k-points): 10 s on 4 vCPUs (AMD EPYC)."]}}